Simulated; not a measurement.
{"material": "In₀.₃₁₂₅Ga₀.₆₈₇₅N/In₀.₁₂₅Ga₀.₈₇₅N on ZnO(0001)", "family": "junctions of wurtzite nitrides and oxides", "design": {"substrate": "ZnO", "face": "0001", "first": "In0.3125Ga0.6875N", "second": "In0.125Ga0.875N"}, "junction": "In₀.₃₁₂₅Ga₀.₆₈₇₅N/In₀.₁₂₅Ga₀.₈₇₅N on ZnO(0001)", "substrate": "ZnO", "face": "0001", "method": "VASP 6.6.1, with our DFT code for larger cells. Each layer is strained to the substrate's lattice and relaxed in r²SCAN+rVV10. Its band edges are HSE06's, plus the shift that spin–orbit coupling gives the valence edge in r²SCAN. A superlattice of the two, relaxed in r²SCAN, lines them up. An alloy's conduction edge is the centre of its lowest unfolded valley. For the first layer, our DFT code then relaxed the small cell and several random ones of 256 atoms in r²SCAN+rVV10, under the same strain, and calculated their levels in HSE06. The random cells' mean edges take the place of the small cell's. They are lined up with that cell by the mean potential at their atoms. The two programs' energies are matched at the small cell's highest filled and lowest empty levels, and our DFT code's unfolded weights are scaled to match VASP's in the small cell. The superlattice, the spin–orbit shift and the structures that are shown are the small cell's.", "check_against_measurements": {"summary": "Against ten measured wurtzite junctions, all with GaN or ZnO as one side, changes in the barrier for holes were worse than predicting none. That comes from ScAlN on GaN, which missed a second-hand value (Jin et al., 2020, as quoted by Lonergan et al., 2026) by 0.79 eV. Our DFT code gives the same barrier within 0.01, and the cause is unchecked. Scandium was left out of these rules after that was seen. The other nine missed by 0.07 on average, where their measured barriers average only 0.11 and none is over 0.25, so they miss the bar too. Of four barriers for electrons, two came out at about half the measured value, and one at over twice it. Larger barriers are unchecked, and the gaps weren't scored.", "properties": {"barrier for electrons": {"bar": "missed, with only four measured junctions against the six needed, which were 0.18 eV off on barriers that average 0.33", "least_change_taken_as_resolved": "0.35 eV"}, "barrier for holes": {"bar": "missed, with an error in a change of 0.25 eV, or 0.09 without one junction with scandium, where predicting no change has 0.17 and the bar is half of that", "least_change_taken_as_resolved": "0.35 eV"}}, "failed": {"barrier for holes, counting one junction with scandium, which was then left out of the family": "an error in a change of 0.25 eV, against a bar of 0.09 and 0.17 for predicting no change"}}, "limits": "The atoms are at rest and the interfaces abrupt. Each layer is taken as coherent and uniform, whether or not it could be grown so. This method's gaps are mostly too small, by up to about 0.3 eV in cubic III–V compounds, 0.5 in cubic II–VI ones and 0.9 in ZnO, so it can close a narrow gap that is really open. On this polar face the layers' polarisation gives them fields. The barriers are the steps at the interfaces, without those. In the first layer, the small cell lines indium up in a chain, which tends to lift and split its top valence levels. That is why the edges are from larger cells. The splitting and the structures that are shown, the superlattice's too, have the chain, and aren't the random alloy's. The random cells' standard errors are only from the scatter between them, and their edges aren't known to have converged with their size. The alloy of the second layer has only its small cell. An alloy's small cell can split its top valence bands without any strain, which lifts its valence edge. The small cell also mixes the valleys, so the conduction edge can lie 0.3 eV or more above the cell's lowest level, and is then uncertain by about 0.1. The line-up is the mean over two cuts of the alloy's cell, of which the first is shown. The check against measurements was made without the larger cells, so it doesn't test that step.", "definition": "A barrier is the step in energy that a carrier meets in passing from the first layer into the second, as the mean of the superlattice's two interfaces. For electrons it is the second layer's conduction edge less the first's, and for holes the first layer's valence edge less the second's.", "barriers_eV": {"HSE06": {"electrons": 0.415, "holes": 0.144}, "HSE06 with spin–orbit coupling": {"electrons": 0.415, "holes": 0.146}}, "alignment_as_calculated": "of type I, with both carriers in the first layer, though its smaller barrier is near enough to zero for the method's error to change the type", "fields_along_0001_in_the_superlattices_layers_MV_per_cm": [-1.8, 2.5], "first_layer": {"material": "In0.3125Ga0.6875N", "cell": "one special quasirandom structure of 32 atoms, and 6 random cells of 256 for its edges", "unstrained_a_by_Vegards_law_A": 3.295, "mean_strain_in_plane_percent": -2.03, "strain_along_growth_axis_percent": 1.39, "mean_tensile_stress_in_plane_GPa": -7.9, "mean_bond_lengths_A": {"Ga–N": 1.953, "In–N": 2.101}, "band_gap_eV": {"HSE06": 2.122, "HSE06 with spin–orbit coupling": 2.124}, "standard_errors_of_the_random_cells_mean_eV": {"valence_edge": 0.006, "conduction_edge": 0.004, "gap": 0.01}, "small_cells_HSE06_valleys_above_its_own_conduction_edge_eV": {"Γ": [0.0], "U": [2.61, 2.64, 2.65], "K": [3.62], "M": [3.85, 3.85, 3.84]}, "small_cells_r2SCAN_splitting_of_top_two_valence_bands_by_strain_and_its_low_symmetry_eV": 0.019, "small_cells_own_highest_level_above_the_valence_edge_eV": 0.107, "structure_before_relaxing": {"cell_A": [[6.456, 0.0, 0.0], [-3.228, 5.591, 0.0], [0.0, 0.0, 10.829]], "symbols": ["In", "N", "Ga", "N", "In", "N", "Ga", "N", "In", "N", "Ga", "N", "Ga", "N", "Ga", "N", "Ga", "N", "In", "N", "Ga", "N", "Ga", "N", "In", "N", "Ga", "N", "Ga", "N", "Ga", "N"], "positions_A": [[0.0, 1.864, 1.354], [0.0, 1.864, 3.384], [1.614, 0.932, 4.061], [1.614, 0.932, 0.677], [0.0, 1.864, 6.768], [0.0, 1.864, 8.798], [1.614, 0.932, 9.475], [1.614, 0.932, 6.091], [-1.614, 4.659, 1.354], [-1.614, 4.659, 3.384], [0.0, 3.727, 4.061], [0.0, 3.727, 0.677], [-1.614, 4.659, 6.768], [-1.614, 4.659, 8.798], [0.0, 3.727, 9.475], [0.0, 3.727, 6.091], [3.228, 1.864, 1.354], [3.228, 1.864, 3.384], [4.842, 0.932, 4.061], [4.842, 0.932, 0.677], [3.228, 1.864, 6.768], [3.228, 1.864, 8.798], [4.842, 0.932, 9.475], [4.842, 0.932, 6.091], [1.614, 4.659, 1.354], [1.614, 4.659, 3.384], [3.228, 3.727, 4.061], [3.228, 3.727, 0.677], [1.614, 4.659, 6.768], [1.614, 4.659, 8.798], [3.228, 3.727, 9.475], [3.228, 3.727, 6.091]]}, "structure_after_relaxing": {"cell_A": [[6.456, 0.0, 0.0], [-3.228, 5.591, 0.0], [0.0, 0.0, 10.845]], "symbols": ["In", "N", "Ga", "N", "In", "N", "Ga", "N", "In", "N", "Ga", "N", "Ga", "N", "Ga", "N", "Ga", "N", "In", "N", "Ga", "N", "Ga", "N", "In", "N", "Ga", "N", "Ga", "N", "Ga", "N"], "positions_A": [[0.009, 1.876, 1.344], [0.092, 1.927, 3.498], [1.645, 0.95, 4.103], [1.712, 0.964, 0.553], [0.037, 1.861, 6.843], [0.001, 1.849, 8.959], [1.638, 0.919, 9.471], [1.733, 0.886, 6.052], [-1.628, 4.652, 1.407], [-1.622, 4.653, 3.553], [0.01, 3.742, 4.165], [-0.018, 3.752, 0.48], [-1.604, 4.668, 6.765], [-1.622, 4.666, 8.744], [-0.011, 3.745, 9.431], [0.011, 3.833, 6.103], [3.211, 1.878, 1.282], [3.127, 1.937, 3.28], [4.797, 0.948, 4.132], [4.737, 0.983, 0.568], [3.222, 1.859, 6.828], [3.215, 1.86, 8.774], [4.81, 0.927, 9.466], [4.753, 0.879, 6.237], [1.623, 4.64, 1.352], [1.618, 4.548, 3.479], [3.213, 3.703, 4.143], [3.24, 3.623, 0.505], [1.617, 4.649, 6.825], [1.618, 4.653, 8.791], [3.234, 3.714, 9.416], [3.23, 3.713, 6.13]]}}, "second_layer": {"material": "In0.125Ga0.875N", "cell": "one special quasirandom structure of 32 atoms", "unstrained_a_by_Vegards_law_A": 3.227, "mean_strain_in_plane_percent": 0.03, "strain_along_growth_axis_percent": 0.03, "mean_tensile_stress_in_plane_GPa": 0.1, "mean_bond_lengths_A": {"Ga–N": 1.957, "In–N": 2.102}, "band_gap_eV": {"HSE06": 2.681, "HSE06 with spin–orbit coupling": 2.685}, "HSE06_valleys_above_conduction_edge_eV": {"Γ": [0.0], "U": [2.45, 2.42, 2.45], "M": [3.43, 3.42, 3.43], "K": [3.48]}, "r2SCAN_splitting_of_top_two_valence_bands_by_strain_and_the_cells_low_symmetry_eV": 0.019, "structure_before_relaxing": {"cell_A": [[6.456, 0.0, 0.0], [-3.228, 5.591, 0.0], [0.0, 0.0, 10.494]], "symbols": ["In", "N", "Ga", "N", "Ga", "N", "Ga", "N", "Ga", "N", "In", "N", "Ga", "N", "Ga", "N", "Ga", "N", "Ga", "N", "Ga", "N", "Ga", "N", "Ga", "N", "Ga", "N", "Ga", "N", "Ga", "N"], "positions_A": [[0.0, 1.864, 1.312], [0.0, 1.864, 3.279], [1.614, 0.932, 3.935], [1.614, 0.932, 0.656], [0.0, 1.864, 6.559], [0.0, 1.864, 8.526], [1.614, 0.932, 9.182], [1.614, 0.932, 5.903], [-1.614, 4.659, 1.312], [-1.614, 4.659, 3.279], [0.0, 3.727, 3.935], [0.0, 3.727, 0.656], [-1.614, 4.659, 6.559], [-1.614, 4.659, 8.526], [0.0, 3.727, 9.182], [0.0, 3.727, 5.903], [3.228, 1.864, 1.312], [3.228, 1.864, 3.279], [4.842, 0.932, 3.935], [4.842, 0.932, 0.656], [3.228, 1.864, 6.559], [3.228, 1.864, 8.526], [4.842, 0.932, 9.182], [4.842, 0.932, 5.903], [1.614, 4.659, 1.312], [1.614, 4.659, 3.279], [3.228, 3.727, 3.935], [3.228, 3.727, 0.656], [1.614, 4.659, 6.559], [1.614, 4.659, 8.526], [3.228, 3.727, 9.182], [3.228, 3.727, 5.903]]}, "structure_after_relaxing": {"cell_A": [[6.456, 0.0, 0.0], [-3.228, 5.591, 0.0], [0.0, 0.0, 10.499]], "symbols": ["In", "N", "Ga", "N", "Ga", "N", "Ga", "N", "Ga", "N", "In", "N", "Ga", "N", "Ga", "N", "Ga", "N", "Ga", "N", "Ga", "N", "Ga", "N", "Ga", "N", "Ga", "N", "Ga", "N", "Ga", "N"], "positions_A": [[-0.0, 1.85, 1.287], [-0.0, 1.759, 3.398], [1.619, 0.919, 3.966], [1.72, 0.885, 0.585], [0.0, 1.84, 6.599], [0.0, 1.853, 8.567], [1.637, 0.926, 9.152], [1.62, 0.92, 5.935], [-1.62, 4.674, 1.262], [-1.708, 4.722, 3.216], [0.0, 3.761, 3.983], [0.0, 3.839, 0.604], [-1.635, 4.659, 6.6], [-1.632, 4.657, 8.545], [-0.0, 3.745, 9.149], [-0.0, 3.727, 6.101], [3.228, 1.853, 1.302], [3.228, 1.861, 3.291], [4.837, 0.919, 3.966], [4.736, 0.885, 0.585], [3.228, 1.868, 6.549], [3.228, 1.875, 8.503], [4.819, 0.926, 9.152], [4.836, 0.92, 5.935], [1.62, 4.674, 1.262], [1.708, 4.722, 3.216], [3.228, 3.742, 3.909], [3.228, 3.715, 0.649], [1.635, 4.659, 6.6], [1.632, 4.657, 8.545], [3.228, 3.718, 9.186], [3.228, 3.729, 5.891]]}}, "superlattice_before_relaxing": {"cell_A": [[6.456, 0.0, 0.0], [-3.228, 5.591, 0.0], [0.0, 0.0, 32.017]], "symbols": ["In", "N", "Ga", "N", "In", "N", "Ga", "N", "In", "N", "Ga", "N", "Ga", "N", "Ga", "N", "Ga", "N", "In", "N", "Ga", "N", "Ga", "N", "In", "N", "Ga", "N", "Ga", "N", "Ga", "N", "In", "N", "Ga", "N", "In", "N", "Ga", "N", "Ga", "N", "In", "N", "In", "N", "Ga", "N", "In", "N", "Ga", "N", "Ga", "N", "Ga", "N", "Ga", "N", "In", "N", "Ga", "N", "Ga", "N", "Ga", "N", "Ga", "N", "Ga", "N", "Ga", "N", "Ga", "N", "Ga", "N", "Ga", "N", "Ga", "N", "In", "N", "Ga", "N", "Ga", "N", "In", "N", "Ga", "N", "Ga", "N", "Ga", "N", "Ga", "N"], "positions_A": [[0.009, 1.876, 1.344], [0.092, 1.927, 3.498], [1.645, 0.95, 4.103], [1.712, 0.964, 0.553], [0.037, 1.861, 6.843], [0.001, 1.849, 8.959], [1.638, 0.919, 9.471], [1.733, 0.886, 6.052], [-1.628, 4.652, 1.407], [-1.622, 4.653, 3.553], [0.01, 3.742, 4.165], [-0.018, 3.752, 0.48], [-1.604, 4.668, 6.765], [-1.622, 4.666, 8.744], [-0.011, 3.745, 9.431], [0.011, 3.833, 6.103], [3.211, 1.878, 1.282], [3.127, 1.937, 3.28], [4.797, 0.948, 4.132], [4.737, 0.983, 0.568], [3.222, 1.859, 6.828], [3.215, 1.86, 8.774], [4.81, 0.927, 9.466], [4.753, 0.879, 6.237], [1.623, 4.64, 1.352], [1.618, 4.548, 3.479], [3.213, 3.703, 4.143], [3.24, 3.623, 0.505], [1.617, 4.649, 6.825], [1.618, 4.653, 8.791], [3.234, 3.714, 9.416], [3.23, 3.713, 6.13], [0.009, 1.876, 12.19], [0.092, 1.927, 14.343], [1.645, 0.95, 14.948], [1.712, 0.964, 11.398], [-1.628, 4.652, 12.252], [-1.622, 4.653, 14.398], [0.01, 3.742, 15.01], [-0.018, 3.752, 11.325], [3.211, 1.878, 12.127], [3.127, 1.937, 14.125], [4.797, 0.948, 14.977], [4.737, 0.983, 11.413], [1.623, 4.64, 12.197], [1.618, 4.548, 14.324], [3.213, 3.703, 14.988], [3.24, 3.623, 11.35], [-0.0, 1.85, 17.555], [-0.0, 1.759, 19.666], [1.619, 0.919, 20.233], [1.72, 0.885, 16.853], [0.0, 1.84, 22.867], [0.0, 1.853, 24.834], [1.637, 0.926, 25.42], [1.62, 0.92, 22.203], [-1.62, 4.674, 17.53], [-1.708, 4.722, 19.483], [0.0, 3.761, 20.25], [0.0, 3.839, 16.872], [-1.635, 4.659, 22.868], [-1.632, 4.657, 24.813], [-0.0, 3.745, 25.416], [-0.0, 3.727, 22.369], [3.228, 1.853, 17.569], [3.228, 1.861, 19.559], [4.837, 0.919, 20.233], [4.736, 0.885, 16.853], [3.228, 1.868, 22.817], [3.228, 1.875, 24.771], [4.819, 0.926, 25.42], [4.836, 0.92, 22.203], [1.62, 4.674, 17.53], [1.708, 4.722, 19.483], [3.228, 3.742, 20.176], [3.228, 3.715, 16.916], [1.635, 4.659, 22.868], [1.632, 4.657, 24.813], [3.228, 3.718, 25.454], [3.228, 3.729, 22.159], [-0.0, 1.85, 28.054], [-0.0, 1.759, 30.165], [1.619, 0.919, 30.733], [1.72, 0.885, 27.352], [-1.62, 4.674, 28.029], [-1.708, 4.722, 29.983], [0.0, 3.761, 30.75], [0.0, 3.839, 27.371], [3.228, 1.853, 28.069], [3.228, 1.861, 30.058], [4.837, 0.919, 30.733], [4.736, 0.885, 27.352], [1.62, 4.674, 28.029], [1.708, 4.722, 29.983], [3.228, 3.742, 30.676], [3.228, 3.715, 27.416]]}, "superlattice_after_relaxing": {"cell_A": [[6.456, 0.0, 0.0], [-3.228, 5.591, 0.0], [0.0, 0.0, 32.017]], "symbols": ["In", "N", "Ga", "N", "In", "N", "Ga", "N", "In", "N", "Ga", "N", "Ga", "N", "Ga", "N", "Ga", "N", "In", "N", "Ga", "N", "Ga", "N", "In", "N", "Ga", "N", "Ga", "N", "Ga", "N", "In", "N", "Ga", "N", "In", "N", "Ga", "N", "Ga", "N", "In", "N", "In", "N", "Ga", "N", "In", "N", "Ga", "N", "Ga", "N", "Ga", "N", "Ga", "N", "In", "N", "Ga", "N", "Ga", "N", "Ga", "N", "Ga", "N", "Ga", "N", "Ga", "N", "Ga", "N", "Ga", "N", "Ga", "N", "Ga", "N", "In", "N", "Ga", "N", "Ga", "N", "In", "N", "Ga", "N", "Ga", "N", "Ga", "N", "Ga", "N"], "positions_A": [[0.012, 1.83, 1.427], [0.093, 1.912, 3.57], [1.65, 0.946, 4.148], [1.714, 0.956, 0.58], [0.042, 1.861, 6.852], [0.004, 1.85, 8.964], [1.64, 0.92, 9.465], [1.743, 0.885, 6.088], [-1.66, 4.658, 1.476], [-1.627, 4.652, 3.614], [0.012, 3.737, 4.194], [-0.017, 3.734, 0.709], [-1.598, 4.667, 6.781], [-1.618, 4.668, 8.752], [-0.007, 3.746, 9.421], [0.015, 3.833, 6.13], [3.209, 1.873, 1.31], [3.124, 1.936, 3.312], [4.786, 0.948, 4.174], [4.736, 0.971, 0.608], [3.227, 1.858, 6.852], [3.219, 1.862, 8.789], [4.814, 0.928, 9.46], [4.755, 0.878, 6.272], [1.651, 4.643, 1.435], [1.629, 4.547, 3.55], [3.218, 3.697, 4.193], [3.235, 3.617, 0.528], [1.62, 4.647, 6.839], [1.622, 4.654, 8.798], [3.239, 3.717, 9.409], [3.236, 3.709, 6.167], [0.012, 1.881, 12.159], [0.092, 1.939, 14.31], [1.648, 0.963, 14.893], [1.714, 0.967, 11.385], [-1.625, 4.655, 12.223], [-1.623, 4.663, 14.363], [0.008, 3.753, 14.965], [-0.016, 3.757, 11.311], [3.212, 1.883, 12.095], [3.124, 1.948, 14.078], [4.791, 0.96, 14.914], [4.74, 0.986, 11.402], [1.627, 4.642, 12.167], [1.617, 4.555, 14.29], [3.212, 3.707, 14.935], [3.244, 3.628, 11.336], [0.034, 1.861, 17.593], [0.001, 1.764, 19.691], [1.613, 0.92, 20.255], [1.741, 0.902, 16.833], [-0.003, 1.841, 22.855], [-0.003, 1.852, 24.811], [1.633, 0.924, 25.392], [1.619, 0.916, 22.207], [-1.622, 4.687, 17.523], [-1.718, 4.732, 19.476], [-0.015, 3.769, 20.255], [0.007, 3.848, 16.904], [-1.634, 4.657, 22.867], [-1.633, 4.653, 24.797], [-0.001, 3.741, 25.397], [-0.003, 3.727, 22.362], [3.218, 1.87, 17.627], [3.215, 1.87, 19.593], [4.834, 0.92, 20.236], [4.738, 0.898, 17.012], [3.228, 1.867, 22.81], [3.226, 1.872, 24.75], [4.818, 0.923, 25.392], [4.834, 0.919, 22.195], [1.629, 4.668, 17.577], [1.708, 4.713, 19.514], [3.229, 3.747, 20.199], [3.228, 3.713, 16.908], [1.633, 4.659, 22.856], [1.629, 4.654, 24.789], [3.224, 3.716, 25.425], [3.231, 3.73, 22.162], [-0.005, 1.841, 28.018], [-0.006, 1.745, 30.122], [1.63, 0.919, 30.664], [1.715, 0.881, 27.311], [-1.627, 4.672, 27.982], [-1.722, 4.723, 29.921], [-0.01, 3.76, 30.66], [-0.002, 3.833, 27.341], [3.225, 1.848, 28.013], [3.225, 1.855, 29.973], [4.816, 0.924, 30.677], [4.734, 0.879, 27.31], [1.619, 4.672, 27.989], [1.71, 4.724, 29.934], [3.226, 3.722, 30.603], [3.223, 3.712, 27.372]]}, "run_times": ["r²SCAN+rVV10 relaxation of the 32-atom cell in our DFT code (32 atoms): 32 s on 16 vCPUs (AMD EPYC).", "HSE06 levels of the 32-atom cell in our DFT code (32 atoms): 22 s on 16 vCPUs (AMD EPYC).", "r²SCAN+rVV10 relaxation of a random cell of 256 atoms in our DFT code, 6 runs (256 atoms): 151 to 942 s each on 32 vCPUs (AMD EPYC, Intel Xeon).", "HSE06 levels of a random cell of 256 atoms in our DFT code, 6 runs (256 atoms): 158 to 429 s each on 32 vCPUs (AMD EPYC, Intel Xeon)."]}